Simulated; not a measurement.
{"material": "CuSn with Pt on 3 of 10 Cu sites and Al on 5 of 10 Sn sites", "family": "alloyed compounds of solder joints and wire bonds", "design": {"compound": "CuSn", "pad_additive": "Pt", "pad_percent": 30, "solder_additive": "Al", "solder_percent": 50}, "formula": "Cu7Pt3Sn5Al5", "started_from": "a structure of the plain compound from a list of calculated crystals, which a learned potential may have relaxed", "space_group_of_that_start": "P6_3/mmc", "method": "r²SCAN, at 0 K, with the cell and atoms relaxed and without spin–orbit coupling", "check_against_measurements": {"summary": "For plain compounds the change of volume passed its check against diffraction, where differences between two missed by 1.6 percentage points (root mean square, 106 crystals), or 2.1 for those of Fe and Co (19). So did an additive's effect on it in alloys without Fe or Co, missing by 0.8 in 10 series. The heat was compared with calorimetry on 52 crystals, and on 11 additions, whose effects it missed by 3.7 kJ for each mole of atoms, against a bar of 2.5, and the energy above rivals is unchecked.", "properties": {"change of volume": {"bar": "missed, with an error in an additive's effect of 1.01 percentage points in alloys with Fe or Co, the only ones that missed, against a bar of 1 and 1.7 for predicting no change", "least_change_taken_as_resolved": "2.2 percentage points"}, "heat of reaction": {"bar": "missed, with an error in a change of 11 kJ for each mole of atoms, against a bar of 8 and 27 for predicting no change", "least_change_taken_as_resolved": "11.1 kJ/mol of atoms"}}}, "warnings": "The compound is in the lowest of the ordered structures that were tried, which isn't always the one that is known, and it may form only when hot or under pressure. Most measured compounds of Cu, Ni, Fe and Co give out more heat than is calculated, so a positive heat needn't mean that one doesn't form. The rivals are the elements and a list of binary compounds, calculated in the same way, with no solid solutions or ternary compounds. Phonons aren't tested.", "volume_change_on_forming_from_the_solid_elements_percent": 1.33, "heat_of_formation_kJ_per_mole_of_atoms": -27.42, "energy_above_its_rivals_kJ_per_mole_of_atoms": 16.21, "rivals_lowest_mixture_by_shares_of_the_atoms": {"Cu": 0.025, "Cu3Al": 0.1, "CuSn": 0.5, "Pt2Al3": 0.375}, "largest_move_of_an_atom_on_relaxing_angstrom": 0.37, "largest_strain_of_the_cells_shape_percent": 5.3, "passes_the_test_of_stability": false, "test_of_stability": "On relaxing, no atom moves by over 0.6 Å and the cell's shape strains by at most 12%. The crystal also lies at most 5 kJ for each mole of atoms above its rivals, or, if the compound without additives already lies above its own rivals, at most 5 kJ more than that.", "volume_cubic_angstrom_per_atom": 17.395, "density_g_per_cm3": 8.393, "structure_before_relaxing": {"cell_angstrom": [[6.3607, 0.0, 0.0], [-0.0, 7.0008, 0.0], [-0.0602, -3.5004, 7.8023]], "symbols": ["Cu", "Cu", "Al", "Al", "Cu", "Pt", "Al", "Al", "Cu", "Cu", "Sn", "Al", "Cu", "Pt", "Sn", "Sn", "Pt", "Cu", "Sn", "Sn"], "fractional_positions": [[0.2, 0.4, 0.8], [0.5, 0.5, 0.0], [0.55, 0.51667, 0.7], [0.85, 0.28333, 0.9], [0.4, 0.8, 0.6], [0.7, 0.9, 0.8], [0.75, 0.91667, 0.5], [0.05, 0.68333, 0.7], [0.0, 0.0, 0.0], [0.3, 0.1, 0.2], [0.35, 0.11667, 0.9], [0.65, 0.88333, 0.1], [0.6, 0.2, 0.4], [0.9, 0.3, 0.6], [0.95, 0.31667, 0.3], [0.25, 0.08333, 0.5], [0.8, 0.6, 0.2], [0.1, 0.7, 0.4], [0.15, 0.71667, 0.1], [0.45, 0.48333, 0.3]]}, "structure_after_relaxing": {"cell_angstrom": [[6.5918, -0.085, 0.0761], [-0.0998, 6.6961, 0.1362], [0.0789, -3.2032, 7.8188]], "symbols": ["Cu", "Cu", "Al", "Al", "Cu", "Pt", "Al", "Al", "Cu", "Cu", "Sn", "Al", "Cu", "Pt", "Sn", "Sn", "Pt", "Cu", "Sn", "Sn"], "fractional_positions": [[0.22594, 0.43179, 0.78535], [0.49799, 0.51644, -0.0067], [0.58766, 0.51285, 0.6998], [0.82989, 0.30596, 0.91065], [0.37342, 0.76183, 0.61593], [0.70478, 0.90655, 0.79453], [0.75779, 0.89543, 0.49663], [0.01073, 0.68088, 0.70156], [0.00742, 0.01378, -0.00584], [0.31016, 0.09752, 0.19641], [0.35511, 0.11945, 0.88983], [0.66161, 0.90029, 0.09536], [0.59568, 0.17409, 0.39664], [0.89173, 0.28631, 0.61568], [0.94222, 0.2994, 0.29534], [0.25166, 0.07916, 0.51163], [0.79526, 0.6204, 0.19831], [0.09723, 0.69325, 0.40909], [0.15442, 0.71276, 0.09074], [0.44929, 0.49184, 0.30903]]}, "additives_sites": "One ordered arrangement, the lowest that the learned potential PET-MAD found on relaxing candidates. It also gave the starting volume.", "run_times": ["search of arrangements with the learned potential PET-MAD (20 atoms): 90 s on 16 vCPUs (Intel Xeon).", "r²SCAN relaxation of the cell, 2 runs (20 atoms): 1,484 to 2,200 s each on 16 vCPUs (Intel Xeon).", "r²SCAN bands in the DFT code (20 atoms): 102 s on 16 vCPUs (AMD EPYC)."]}